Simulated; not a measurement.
{"formula": "Ti2Ir2BiAs", "space_group": "Pm", "property": "point defect", "of": {"defect": "P on As's site", "site": ["As", "1a", 0.9938, 0, 0.5134]}, "method": {"name": "DD-RSH-CAM supercell at one k-point, with the atoms held where r²SCAN left them after a search in PBEsol, and corrected for its size", "program": "VASP 6.6.1, with our DFT code for the band gap and the permittivities, and pydefect 0.10.1 for the correction"}, "notes": ["An electron that might trap itself beside it wasn't sought. Only the nearest neighbours are listed, so longer bonds may be left out.", "The remaining notes are on the crystal's structure and ground state.", "With spin–orbit coupling a gap in r²SCAN is usually too narrow, so it needn't be nearer the real one than the gap without."], "caution": "The crystal's structure or ground state is in some doubt; see the notes after the results.", "values": {"host_band_gap_eV": 1.02, "stable_charges": [0], "transition_levels": []}, "structure": {"cell": {"a": 10.539, "b": 4.289, "c": 10.606, "beta": 109.55}, "sites": [["Ti", "1a", 0, 0, 0], ["Ti", "1a", 0.2403, 0, 0.7553], ["Ti", "1a", 0.489, 0, 0.5099], ["Ti", "1a", 0.748, 0, 0.2739], ["Ti", "1b", 0.1194, 0.5, 0.3985], ["Ti", "1b", 0.3729, 0.5, 0.1353], ["Ti", "1b", 0.6128, 0.5, 0.8787], ["Ti", "1b", 0.8736, 0.5, 0.635], ["Ir", "1a", 0.0018, 0, 0.7563], ["Ir", "1a", 0.238, 0, 0.5174], ["Ir", "1a", 0.5071, 0, 0.2729], ["Ir", "1a", 0.7437, 0, 0.0078], ["Ir", "1b", 0.1239, 0.5, 0.1172], ["Ir", "1b", 0.3595, 0.5, 0.8732], ["Ir", "1b", 0.604, 0.5, 0.6242], ["Ir", "1b", 0.8728, 0.5, 0.4009], ["Bi", "1a", 0.2441, 0, 0.2622], ["Bi", "1a", 0.4926, 0, 0.0118], ["Bi", "1a", 0.7433, 0, 0.7555], ["Bi", "1b", 0.8746, 0.5, 0.1407], ["As", "1a", 0.9938, 0, 0.5134], ["As", "1b", 0.1202, 0.5, 0.8783], ["As", "1b", 0.3651, 0.5, 0.6342], ["As", "1b", 0.6203, 0.5, 0.39]], "relaxed_in": "r²SCAN", "starting_structure": "a calculated one from the Open Quantum Materials Database"}, "ground_state": {"method": "r²SCAN", "program": "our DFT code", "energy_above_hull_meV_per_atom": 69, "magnetic_order": "none"}, "notes_on_the_results": {"notes": ["Charges from +2 to −2 were calculated, in a supercell of 72 atoms whose images lie 10.5 Å apart. There, at one mean-value k-point, away from Γ, VASP relaxed 17 defect structures with PBEsol, and then, with r²SCAN, the best at each charge that the defect held. A relaxation stops, often at its first step in the second functional, once it is predicted to gain under 4 meV more in the first or 8 meV in the second, and that gain is counted. One that runs out of steps may have up to 50 meV left. The size correction (after Kumagai and Oba) uses a static permittivity of 27. Of three sites it is on the one that is lowest at a charge of 0, by 0.01 and 0.07 eV in PBEsol. Its other charges were started only there, and on another site its levels may differ. Of the four sites that As has, only three were calculated.", "VASP then ran DD-RSH-CAM on one of the defect's structures and on the perfect cell, with the atoms held. Those are the states that were stable in r²SCAN or might become so, and the hybrid hasn't tested any other charge. The valence-band top is the perfect cell's highest level, moved by r²SCAN's step from its k-point to the true top, and the gap of 1.0 eV is DD-RSH-CAM's by our DFT code. These values leave out spin–orbit coupling, which narrows the ground state's gap by 0.12 eV. DD-RSH-CAM's share of exact exchange falls from 100% at short range to 5% at long range, which is the inverse of the crystal's electronic permittivity, and is half way between at 0.3 Å. Where a band edge is made of d levels whose shell isn't full, DD-RSH-CAM's gap can be far too wide: by 1 to 3 eV in the monoxides from MnO to NiO (Liu et al., 2020, J. Phys.: Condens. Matter 32, 015502). In our tests it is 0.7 eV too wide in TiO₂, whose shell is empty, and in LiCoO₂, whose cobalt has no moment, it is 6.5 eV where HSE06 gives 4.2.", "The defect is neutral at every Fermi level, with no level found in the gap. No positive state was found to be stable in the gap. No negative state was found to be stable in the gap.", "Counting from the valence-band top, the study from r²SCAN's energies, in HSE06's gap of 1.2 eV, has no level in the gap.", "At a charge of 0, it has 4 Ir at 2.48 to 2.51 Å and 6 Ti at 2.94 to 2.98 Å, where As had 4 Ir at 2.55 to 2.58 Å and 6 Ti at 2.96 to 2.99 Å.", "The remaining notes are on the crystal's structure and ground state.", "The ground state's band edges weren't searched for again with spin–orbit coupling, so its gap with that may be too wide.", "Spin–orbit coupling narrows the gap in r²SCAN little, if at all. In our tests on such compounds of Pb, Bi or Po, that gap was typically 20 to 30% narrower than HSE06's, which may itself be too wide."], "on_the_method": {"known_error": "This sort of defect wasn't checked systematically, but donors' levels deeper than 0.1 eV were 0.4 eV from measured ones on average, and anion vacancies' 0.2 eV."}}, "run_times": {"this_property": ["Our DFT code, r²SCAN DFPT permittivity and Born charges with their ground state (24 atoms, 63 k-points, 250-point k-mesh for the density and further k-points of its own for the field's response): 6.8 min on 16 vCPUs (AMD EPYC).", "Our DFT code, RPA@r²SCAN dielectric matrix at one q-point with its ground state (24 atoms, 2 k-points, 1,885 empty bands, 150 eV screening cutoff): 2.1 min on 16 vCPUs (Intel Xeon).", "Our DFT code, DD-RSH-CAM single point (24 atoms, 48 k-points): 16 min on 32 vCPUs (AMD EPYC).", "Our DFT code, DD-RSH-CAM's screened stand-in single point with band energies (24 atoms, 48 k-points, bands at 1 k-point): 12 min on 32 vCPUs (AMD EPYC).", "Our DFT code, r²SCAN single point (24 atoms, 24 k-points): 58 s on 4 vCPUs (Intel Xeon).", "Our DFT code, HSE06 single point with band energies (24 atoms, 48 k-points, bands at 1 k-point): 7.2 min on 32 vCPUs (Intel Xeon).", "Our DFT code, r²SCAN single point with band energies (24 atoms, 48 k-points, bands at 4 k-points): 12 s on 16 vCPUs (AMD EPYC).", "Our DFT code, r²SCAN DFPT Γ-point phonons, permittivity and Born charges with their ground state (24 atoms, 63 k-points, 250-point k-mesh for the density and further k-points of its own for the field's response): 12 min on 16 vCPUs (AMD EPYC).", "pydefect, finite-size charge corrections, 12 runs: 2 to 4 s each on 4 vCPUs (AMD EPYC), summing to 36 s.", "Its runs, timed or not, include those on the perfect crystal, and the semilocal search for the defect's structures."]}}